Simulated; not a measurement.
{"formula": "BeCN2", "space_group": "I-4m2", "property": "piezoelectric response", "method": {"name": "r²SCAN, from the Berry phases and stresses of strained cells, the Born charges and the vibrations at Γ, at 0 K", "program": "dft", "known_error": "In our tests of r²SCAN on three crystals like wurtzite, d₃₃ was 2 to 20% from the measured one, and a soft crystal's coefficients, or those whose electrons' and atoms' parts largely cancel, can be much further off."}, "notes": ["The coefficients are the independent ones of one domain, in Voigt's notation, with x along a and y in the plane of a and b. e is for a held strain, and d for a free crystal. Both change sign in the inverted crystal.", "The remaining notes are on the crystal's structure and ground state.", "The gap in r²SCAN is typically 20 to 30% too narrow, by our tests."], "caution": "Some of these results are doubtful; see the notes after them.", "structure": {"cell": {"a": 2.97, "c": 8.571}, "sites": [["Be", "2a", 0, 0, 0], ["C", "2c", 0, 0.5, 0.25], ["N", "4f", 0, 0.5, 0.1076]], "relaxed_in": "r²SCAN", "starting_structure": "a calculated one from the Alexandria database"}, "values": {"largest_longitudinal_e_C_per_m2": 0.13, "largest_longitudinal_d_pC_per_N": 1.5, "largest_shear_d_pC_per_N": 6.0, "size_of_hydrostatic_d_pC_per_N": 0.0, "largest_longitudinal_g_mV_m_per_N": 27.4, "largest_thickness_coupling_k2_percent": 0.2, "largest_shear_thickness_coupling_k2_percent": 1.1, "largest_clamped_film_e31f_C_per_m2": 0.45, "largest_harvesting_figure_GPa": 2.2, "e_C_per_m2": {"e15": -0.06, "e31": 0.45}, "d_pC_per_N": {"d15": -6.0, "d31": 2.1}, "elastic_constants_GPa": {"C11": 219, "C12": 8.2, "C13": 83.5, "C33": 475, "C44": 10.4, "C66": 25.3}}, "ground_state": {"method": "r²SCAN", "program": "dft", "energy_above_hull_meV_per_atom": 57, "magnetic_order": "none"}, "notes_on_the_results": {"notes": ["The longitudinal e is largest in size along (x, y, z) = (0.82, 0.00, 0.58), at +0.13 C/m². Of that, +0.47 comes from the electrons with the atoms held, and −0.34 from the atoms' shifts, to which the vibration at 536 cm⁻¹ (57% Be and 40% C, by kinetic energy) gives −0.28.", "A plate's most nearly longitudinal thickness vibration has a coupling k² of up to 0.2%, with the plate's normal along (x, y, z) = (0.90, 0.00, 0.44). Along it, the static permittivity with the cell held is 5.6, and the stiffness against stretching is 193 GPa. A shear thickness vibration's k² is up to 1.1%, with the normal along (x, y, z) = (0.40, 0.40, 0.82). Its motion is along (x, y, z) = (0.71, −0.71, 0.00), with an e of 0.18 C/m² in size and a stiffness at zero field of 41.4 GPa. The static permittivity along that normal is 8.4.", "In a film that its substrate holds in the plane, the transverse coefficient e₃₁,f, which is the charge on its faces for a stretch in the plane, is up to 0.45 C/m² in size, with the film's normal along c. With that normal, e₃₁,f is −0.45 C/m² for a stretch along (x, y, z) = (0.00, 1.00, 0.00), against +0.45 for one across that. Of the −0.45, −0.62 comes from the electrons with the atoms held, and +0.17 from the atoms' shifts, to which the vibration at 673 cm⁻¹ (81% Be and 17% N, by kinetic energy) gives +0.24. The harvesting figure e₃₁,f²/ε is up to 2.2 GPa, with the normal along c, where the film's relative permittivity is 10.4.", "In size, the largest longitudinal d is 1.5 pC/N, along (x, y, z) = (0.82, 0.00, 0.58). The largest voltage coefficient g of a plate with electrodes on its faces, which is d over the free crystal's permittivity, both along its normal, is 27.4 mV m/N, along (x, y, z) = (0.89, 0.00, 0.46). The largest shear coefficient of any cut is 6.0 pC/N in size, with the field along a, and the shear in a plane that contains the field. The crystal isn't polar, so an equal pressure on all sides gives no polarisation.", "The electrons' and the atoms' parts largely cancel, so e and the figures that follow from it are rough.", "The remaining notes are on the crystal's structure and ground state.", "The crystal lies 57 meV per atom above another structure of this formula, one from our own calculations in space group Cmc2_1."]}, "run_times": {"this_property": ["r²SCAN DFPT Γ-point phonons, permittivity and Born charges with their ground state (4 atoms, 243 k-points, further k-points of its own for the field's response): 11 s on 4 vCPUs (AMD EPYC).", "r²SCAN single point with Berry-phase polarisation, 5 runs (4 atoms, 9×9×9 k-mesh): 3 to 7 s each on 4 vCPUs (AMD EPYC), summing to 25 s.", "Together these used 2.4 vCPU-minutes."]}}